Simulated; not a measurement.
{"property": "core-level binding energies and their shifts (XPS)", "surface": "bare GaAs(110)", "species": "HfCl4 (hafnium tetrachloride), adsorbed whole. Its Hf is bonded to 2 As and 1 Ga of the surface; 2 of its Cl are each bonded to 1 Ga of the surface.", "structure_from": "r²SCAN+rVV10 in our DFT code relaxed it, after a search with a learned potential. It's the lowest structure found in which the adsorbate stays whole, and its reactions, which may lead lower, weren't searched for. In that functional it lies at -1.18 eV from the clean slab and the free adsorbate.", "series": ["Core levels after adsorption of compounds of Hf on bare GaAs(110), changing the ligands", "Core levels after adsorption of the compounds MCl4 on bare GaAs(110), changing the central atom M", "Core levels after adsorption of HfCl4 on the bare (110) faces of zinc-blende semiconductors, changing the compound"], "slab": "The slab was cut from the bulk crystal, with 5 atomic layers and a bare, relaxed back. The lowest 2 are held. Here its cell has 30 Ga, 30 As, Hf and 4 Cl in all, on 1.35 nm², which makes 0.74 of the added species per nm².", "definition": "A binding energy is the energy that takes one electron out of that atom's core shell, with the other electrons relaxed and the nuclei held, as in the main line of an X-ray photoelectron spectrum (XPS). It counts from the clean face's vacuum level, with the substrate's own lines held where they are on the clean face, as spectra are aligned in practice. A measured spectrum counts from the sample's Fermi level, and so lies several eV lower, so it's the distances between the lines here, the substrate's included, that compare with one. A shift is this line less the other, so that a positive one is a higher binding energy. Its initial-state part is the change in the depth of the shell's Kohn–Sham level without a hole, and its final-state part is the rest, which is negative where the hole is better screened. Satellites, multiplets and vibrations are left out.", "method": "Plane-wave PAW DFT in VASP 6.6.1, in r²SCAN, HSE06 and PBEsol, all on that one structure, with a cutoff of 450 eV, real-space projectors, Gaussian smearing of 0.05 eV, a shifted 2×2 mesh, and the Coulomb kernel cut off across the vacuum. The PAW files are Ga_d, As_GW, Hf_sv_GW and Cl_GW. Each energy is the difference of two self-consistent total energies, with and without the hole (ΔSCF). The hole is spherical and has no spin, and the rest of the core is frozen. The runs have no spin. The electron leaves the slab. Our own classical correction turns the thin slab, with a hole in every cell, into a thick solid with one hole. It treats the hole as a charge in a layered dielectric (after Komsa and Pasquarello, Phys. Rev. Lett. 110, 095505, 2013), whose permittivity is the slab's own answer to a field in r²SCAN. With a hole the bands' fillings are held, with few or no empty bands, so VASP's warnings of too few bands and of their order are expected. The energy is minimised until a step gains under 3 meV, or for at most 16 steps (twice, if those still gain over 30), in PBEsol from the ground state's orbitals, and then in each other functional from the last one's. That aims at the state which grows out of the ground state, though where the hole pulls an empty level down, electrons can drift into it. HSE06 took one point of that mesh, plus r²SCAN's change from there to the whole mesh. Charges are Bader's, from critic2, and count the hole's own. They're only a rough guide to a shift, since a hole makes its atom's basin swell, and the border between two atoms of one element moves easily. So a species' gain of Bader electrons overstates what the hole draws from the slab, most of all where its atom is bonded to the surface. A bond here is a distance within about 0.4 Å of the sum of two covalent radii.", "scale": "The calculation gives only differences, so each functional is made to match one measured line of each element, which no shift depends on: Hf 4f7/2 at 14.2 eV from the Fermi level in hafnium (as given by the X-Ray Data Booklet), with HSE06 made to match r²SCAN on HfCl4 gas instead; Cl 2p3/2 at 207.39 eV in HCl gas (as given by Beach, 1985); Ga 2p3/2 at 1116.4 eV from the Fermi level in gallium (as given by the X-Ray Data Booklet), with HSE06 made to match r²SCAN on GaMe3 gas instead; As 3d5/2 at 41.7 eV from the Fermi level in arsenic (as given by the X-Ray Data Booklet), with HSE06 made to match r²SCAN on AsH3 gas instead. ", "known_errors": "Our lab check was on bare and ended faces of Si, Ge, diamond and SiC, small organic molecules on Si and Ge, and bare III–V faces. r²SCAN missed 31 measured shifts between two lines of one element in one sample by 0.12 eV on average, or 25% of their mean size (HSE06 by 0.12 eV and PBEsol by 0.14 eV), and by 0.6 at most, and had the right sign in 24 of the 25 of 0.2 eV or more. It missed 6 distances between lines of unlike elements by 0.17 eV on average, or 0.06% (HSE06 by 0.16 eV and PBEsol by 0.24 eV), and by 0.3 at most. In a change of those from one species or surface to another it missed by 0.23 eV, or 25% of the changes' mean size. That met our own marks. It had no case like this one, with such a species on this sort of substrate, so these values' errors may be larger. A transition metal's own line in a compound is less sure: r²SCAN missed 6 measured shifts of Ti, Cr, Fe and Co between gases by 0.45 eV on average, or 18% (HSE06 by 0.30 eV). The scale of Hf, Ga and As is set in a metallic crystal, and carries over to other materials less well. On such scales r²SCAN's binding energies of gases were off from measurements by -0.1 to +0.1 eV for Sn, -1.2 to -0.3 eV for Ti, -1.1 to -0.3 eV for Cr, +0.3 to +0.4 eV for Fe and +0.2 to +0.9 eV for Co (at most 0.3%), and no other element was tested. A distance between such a line and another element's has that error too, and shifts between like compounds should be surer. On the molecules by which we chose the PAW files, r²SCAN's shifts differed on average from those of all-electron PySCF, whose whole core relaxes, by 0.04 eV for Hf (2%; 3 molecules; 0.25 eV in the final-state part alone), 0.09 eV for Cl (3%; 7 molecules; 0.03 eV in the final-state part alone), 0.04 eV for Ga (2%; 4 molecules; 0.29 eV in the final-state part alone) and 0.07 eV for As (3%; 3 molecules; 0.03 eV in the final-state part alone). In tests on a few insulators and semiconductors, a line moved by 0.03 eV on average and 0.16 at most with the holes twice as far apart, at the same coverage (21 holes, in PBEsol); by 0.03 eV on average and 0.10 at most with a thicker slab (9 holes, in PBEsol); by 0.01 eV on average and 0.08 at most with a finer k-mesh (15 holes, in PBEsol); by 0.03 eV on average and 0.13 at most with a cutoff of 600 eV and exact projectors (9 holes, in r²SCAN). Between our thin slabs of one compound, the distance of the substrate's own lines from each other varies by up to about 0.4 eV (0.7 in SrTiO₃). No shift of a surface species from a free molecule was checked against measurements, and such a one also has the error of the face's vacuum level. The lines are for this coverage, and include the field of the species in the other cells. In three PBEsol tests outside metals, a quarter of the coverage moved a line by 0.14 to 0.37 eV, or 14 to 27% of the species' change to the vacuum level. A line also depends on its structure: bonds 0.02 Å shorter moved one molecule's Hf 4f by 0.22 eV.", "substrate": {"about": "Its own lines are of a hole on one atom near the clean slab's middle, which is only 4 Å under its outermost atoms, moved by their initial-state shifts to the mean of that element's atoms there.", "binding_energy_eV": {"Ga 2p3/2": {"r²SCAN": 1121.82, "HSE06": 1121.84, "PBEsol": 1121.66}, "As 3d5/2": {"r²SCAN": 45.7, "HSE06": 45.74, "PBEsol": 45.76}}, "electronic_permittivity_in_the_slab's_middle_in_r²SCAN": 12.0, "change_of_the_vacuum_level_from_the_clean_face's_in_r²SCAN_eV": 0.52}, "lines": [{"line": "Hf 4f7/2", "atom": "Hf1", "which_is": "Hf in HfCl4, bonded to 4 Cl, and to 2 As and Ga of the surface", "atoms_like_it_with_itself": 1, "bond_lengths_ang": {"Cl": [2.31, 2.31, 2.44, 2.52], "surface As": [2.96, 2.96], "surface Ga": [3.21]}, "height_over_the_clean_face's_outermost_heavy_atom_ang": 2.1, "doubt": "Its energy was slow to settle, probably as electrons drifted into a level that the hole pulls down. So every functional's value may include some or all of that transfer, and a measured line may be split, or lie higher. ", "binding_energy_eV": {"r²SCAN": 22.17, "HSE06": 22.15, "PBEsol": 21.72}, "shifts": [{"from": "free HfCl4's Hf bonded to 4 Cl", "eV": {"r²SCAN": -2.1, "HSE06": -2.12, "PBEsol": -2.17}, "initial-state_part_in_r²SCAN_eV": -0.05, "final-state_part_in_r²SCAN_eV": -2.05}], "in_r²SCAN": {"bader_charge_without_and_with_the_hole_e": [2.29, 2.17], "species'_gain_of_bader_electrons_with_the_hole": 0.53, "correction_for_the_hole's_images_already_included_eV": 2.47}}, {"line": "Cl 2p3/2", "atom": "Cl2", "which_is": "Cl in HfCl4, bonded to Hf, and to Ga of the surface", "atoms_like_it_with_itself": 2, "bond_lengths_ang": {"Hf": [2.44], "surface Ga": [2.6]}, "height_over_the_clean_face's_outermost_heavy_atom_ang": 1.5, "binding_energy_eV": {"r²SCAN": 204.0, "HSE06": 203.96, "PBEsol": 203.97}, "shifts": [{"from": "free HfCl4's Cl bonded to Hf", "eV": {"r²SCAN": -2.13, "HSE06": -2.18, "PBEsol": -2.17}, "initial-state_part_in_r²SCAN_eV": -0.18, "final-state_part_in_r²SCAN_eV": -1.95}], "in_r²SCAN": {"bader_charge_without_and_with_the_hole_e": [-0.66, 0.01], "species'_gain_of_bader_electrons_with_the_hole": 0.24, "correction_for_the_hole's_images_already_included_eV": 2.43}}, {"line": "Cl 2p3/2", "atom": "Cl3", "which_is": "Cl in HfCl4, bonded to Hf", "atoms_like_it_with_itself": 2, "bond_lengths_ang": {"Hf": [2.31]}, "height_over_the_clean_face's_outermost_heavy_atom_ang": 3.5, "binding_energy_eV": {"r²SCAN": 203.79, "HSE06": 203.76, "PBEsol": 203.79}, "shifts": [{"from": "free HfCl4's Cl bonded to Hf", "eV": {"r²SCAN": -2.34, "HSE06": -2.39, "PBEsol": -2.35}, "initial-state_part_in_r²SCAN_eV": -0.7, "final-state_part_in_r²SCAN_eV": -1.64}], "in_r²SCAN": {"bader_charge_without_and_with_the_hole_e": [-0.57, 0.09], "species'_gain_of_bader_electrons_with_the_hole": 0.28, "correction_for_the_hole's_images_already_included_eV": 2.71}}, {"line": "Ga 2p3/2", "atom": "Ga4", "which_is": "surface Ga bonded to 3 As, and to Cl and Hf of the species", "atoms_like_it_with_itself": 1, "bond_lengths_ang": {"As": [2.37, 2.44, 2.44], "species Cl": [2.46], "species Hf": [3.21]}, "height_over_the_clean_face's_outermost_heavy_atom_ang": -0.6, "binding_energy_eV": {"r²SCAN": 1122.1, "HSE06": 1122.12, "PBEsol": 1121.89}, "shifts": [{"from": "the substrate's own line", "eV": {"r²SCAN": 0.28, "HSE06": 0.28, "PBEsol": 0.24}, "initial-state_part_in_r²SCAN_eV": 0.07, "final-state_part_in_r²SCAN_eV": 0.21}], "in_r²SCAN": {"bader_charge_without_and_with_the_hole_e": [0.76, 0.71], "correction_for_the_hole's_images_already_included_eV": 2.19}}, {"line": "As 3d5/2", "atom": "As5", "which_is": "surface As bonded to 3 Ga, and to Hf of the species", "atoms_like_it_with_itself": 2, "bond_lengths_ang": {"Ga": [2.44, 2.44, 2.44], "species Hf": [2.96]}, "height_over_the_clean_face's_outermost_heavy_atom_ang": -0.2, "binding_energy_eV": {"r²SCAN": 45.59, "HSE06": 45.64, "PBEsol": 45.66}, "shifts": [{"from": "the substrate's own line", "eV": {"r²SCAN": -0.11, "HSE06": -0.1, "PBEsol": -0.1}, "initial-state_part_in_r²SCAN_eV": -0.24, "final-state_part_in_r²SCAN_eV": 0.13}], "in_r²SCAN": {"bader_charge_without_and_with_the_hole_e": [-0.79, -0.8], "correction_for_the_hole's_images_already_included_eV": 2.2}}, {"line": "Ga 2p3/2", "atom": "Ga6", "which_is": "surface Ga bonded to 3 As, and to Cl of the species", "atoms_like_it_with_itself": 1, "bond_lengths_ang": {"As": [2.43, 2.44, 2.44], "species Cl": [2.6]}, "height_over_the_clean_face's_outermost_heavy_atom_ang": -0.5, "binding_energy_eV": {"r²SCAN": 1122.04, "HSE06": 1122.06, "PBEsol": 1121.84}, "shifts": [{"from": "the substrate's own line", "eV": {"r²SCAN": 0.22, "HSE06": 0.22, "PBEsol": 0.19}, "initial-state_part_in_r²SCAN_eV": -0.03, "final-state_part_in_r²SCAN_eV": 0.25}], "in_r²SCAN": {"bader_charge_without_and_with_the_hole_e": [0.76, 0.71], "correction_for_the_hole's_images_already_included_eV": 2.16}}], "agreement_of_the_functionals": {"shifts_whose_sign_they_agree_on": 5, "shifts_whose_sign_they_disagree_on": 0, "other_shifts_within_0.1_eV_of_zero_in_one_or_more": 1, "their_mean_span": "0.04 eV, or 4% of the shifts' mean size"}, "clean_face's_top_atoms'_binding_energies_in_r²SCAN_eV": ["As bonded to 3 Ga, 0.0 Å deep: 45.49", "Ga bonded to 3 As, 0.7 Å deep: 1122.11"], "structure": {"about": "In Å, with z along the outward normal. The atoms with lines are numbered, and the rest of the species and the slab's nearest atoms follow.", "cell_ang": [[11.98, 0.0, 0.0], [0.0, 11.295, 0.0], [0.0, 0.0, 23.0]], "atoms": ["Hf1 0.00 0.00 0.00", "Cl2 0.00 2.39 -0.52", "Cl3 1.78 0.01 1.48", "Ga4 0.00 -1.75 -2.69", "As5 1.93 -0.34 -2.22", "Ga6 0.00 4.02 -2.54", "Cl -1.77 0.02 1.48", "Cl 0.00 -2.50 -0.34", "As 0.00 -3.43 -4.36", "As 0.00 2.38 -4.32", "Ga 1.97 0.96 -4.29", "Ga 4.02 -1.51 -2.66", "As -1.93 -0.34 -2.22", "As -2.00 5.33 -2.02", "As 1.99 5.33 -2.02", "Ga -2.02 -4.81 -4.19", "Ga 2.01 -4.81 -4.19"]}, "run_times": ["the ground state of a slab in VASP, in PBEsol and then r²SCAN, with its answer to a field (65 atoms): 1,326 s on 16 vCPUs (AMD EPYC).", "the ground state of a slab in VASP, in PBEsol and then r²SCAN and then HSE06 (65 atoms): 1,643 s on 16 vCPUs (AMD EPYC).", "a core hole of a slab in VASP, in PBEsol and then r²SCAN, 6 runs (65 atoms): 465 to 903 s each on 16 vCPUs (AMD EPYC, Intel Xeon).", "a core hole of a slab in VASP, in PBEsol and then r²SCAN and then HSE06, 6 runs (65 atoms): 1,030 to 1,846 s each on 16 vCPUs (AMD EPYC, Intel Xeon)."]}